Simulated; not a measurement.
{"formula": "Ba2AuAl4Si3", "space_group": "P-4m2", "property": "electric field gradients and quadrupole couplings", "method": {"name": "r²SCAN", "program": "dft", "known_error": "These runs use's own PAW data, which differ from the ground state's."}, "notes": ["The gradients are for atoms at rest. Vzz is the tensor's principal value of largest size. A coupling is the size of eQVzz/h, for the isotope's tabulated quadrupole moment Q (Stone, IAEA, INDC(NDS)-0833, 2021). A site's number counts its element's sites in the structure's order.", "Spin–orbit coupling is left out, which can move the gradients at and beside Au. In our tests it moved some heavy elements' by next to nothing, and Bi's in Bi₂Se₃ by over half."], "caution": "Some of these results are doubtful; see the notes after them.", "values": {"sites": {"Ba": {"Vzz_1e21_V_per_m2": 3.07, "asymmetry": 0.85, "isotope": "137Ba", "quadrupole_coupling_size_MHz": 17.5, "highest_NQR_line_MHz": 9.75}, "Au": {"Vzz_1e21_V_per_m2": -24.8, "asymmetry": 0.0, "Vzz_axis": "along c", "isotope": "197Au", "quadrupole_coupling_size_MHz": 328, "highest_NQR_line_MHz": 164}, "Al1": {"Vzz_1e21_V_per_m2": -1.35, "asymmetry": 0.0, "isotope": "27Al", "quadrupole_coupling_size_MHz": 4.8, "highest_NQR_line_MHz": 1.44}, "Al2": {"Vzz_1e21_V_per_m2": -1.06, "asymmetry": 0.0, "isotope": "27Al", "quadrupole_coupling_size_MHz": 3.76, "highest_NQR_line_MHz": 1.13}, "Al3": {"Vzz_1e21_V_per_m2": -1.53, "asymmetry": 0.64, "isotope": "27Al", "quadrupole_coupling_size_MHz": 5.42, "highest_NQR_line_MHz": 1.52}, "Si1": {"Vzz_1e21_V_per_m2": -4.02, "asymmetry": 0.0}, "Si2": {"Vzz_1e21_V_per_m2": 0.17, "asymmetry": 0.04}}}, "structure": {"cell": {"a": 4.579, "c": 10.486}, "sites": [["Ba", "2g", 0, 0.5, 0.2471], ["Au", "1a", 0, 0, 0], ["Al", "1c", 0.5, 0.5, 0.5], ["Al", "1d", 0, 0, 0.5], ["Al", "2g", 0, 0.5, 0.881], ["Si", "1b", 0.5, 0.5, 0], ["Si", "2g", 0, 0.5, 0.6226]], "relaxed_in": "r²SCAN", "starting_structure": "a calculated one from the Alexandria database"}, "ground_state": {"method": "r²SCAN", "program": "dft", "energy_above_hull_meV_per_atom": 90, "magnetic_order": "none"}, "notes_on_the_results": {"notes": ["By Löwdin's projections in the DFT code, Au's d orbitals hold 9.58 electrons, and dxy + dx²−y² − (dxz + dyz)/2 − dz² is +0.01, with z along the axis of Vzz. These counts move charge from anions to cations, so they compare only between sites with like neighbours, and to about 0.03 electron. A positive imbalance makes Vzz more positive, but uneven p orbitals, which aren't counted, often outweigh it.", "The gradient at Au is less sure than the known error says. Those of linear gold(I) were 11 to 38% too small, and those of square-planar gold(III) up to 1.9 mm/s off, most of all where the measured one is near zero.", "At Ba, Al1, Al2, Al3, Si1 and Si2, a coarser mesh of k-points may change the gradient by up to a quarter, or by 0.04 × 10²¹ V/m² where it is small.", "Where the asymmetry is near 1, Vzz's sign and axis say little."]}, "run_times": {"this_property": ["r²SCAN single point with electric field gradients (10 atoms, 1,800 k-points): 56 s on 4 vCPUs (Intel Xeon).", "r²SCAN single point with electric field gradients on a coarser k-mesh as a check (10 atoms, 800 k-points): 31 s on 4 vCPUs (Intel Xeon).", "r²SCAN single point (10 atoms, 384 k-points): 20 s on 4 vCPUs (AMD EPYC).", "Together these used 7.1 vCPU-minutes."]}}